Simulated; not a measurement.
{"formula": "Fe2HCl6", "space_group": "P-1", "property": "Bader charges", "method": {"name": "r²SCAN+U+rVV10 (U = 2.5 eV on Fe), with Bader's analysis of the density", "program": "our DFT code", "known_error": "In our tests on over 100 crystals, our DFT code's and VASP's mean charges of an element differed by 0.01 e in the median, and by about 0.3 e at most, in perchlorates, where our DFT code's match a calculation with all the electrons."}, "notes": ["Sites are numbered by element in the order of the structure's list, and are given only where an element's atoms differ by 0.05 e or more.", "A Bader charge is not an oxidation state: in a salt it's usually smaller, and in an alloy it also counts how the atoms share the space.", "Our own script averages the atoms' charges, and gives any maximum of the density on a bond between two like atoms of a non-metal or metalloid to those atoms.", "The remaining notes are on the crystal's structure and ground state.", "In our tests on five chlorides and bromides, the gap in r²SCAN with a U was up to 1.5 eV too narrow.", "r²SCAN+U+rVV10 can choose the wrong magnetic order, or give one to a crystal that really has none.", "With a U, an order of the d orbitals can distort a crystal far more than it really does."], "caution": "The crystal's structure or ground state is in some doubt; see the notes after the results.", "structure": {"cell": {"a": 6.413, "b": 8.129, "c": 8.473, "alpha": 84.47, "beta": 83.67, "gamma": 84.53}, "sites": [["Fe", "2i", 0.1843, 0.1403, 0.2835], ["Fe", "2i", 0.304, 0.7164, 0.9], ["H", "2i", 0.2491, 0.7677, 0.2932], ["Cl", "2i", 0.1271, 0.9505, 0.7991], ["Cl", "2i", 0.1337, 0.6285, 0.1264], ["Cl", "2i", 0.1369, 0.286, 0.4875], ["Cl", "2i", 0.3579, 0.8672, 0.3608], ["Cl", "2i", 0.3611, 0.5449, 0.7209], ["Cl", "2i", 0.3833, 0.2057, 0.0399]], "relaxed_in": "r²SCAN+U+rVV10 (U = 2.5 eV on Fe)", "starting_structure": "a calculated one from the Alexandria database"}, "values": {"mean_charges_e": {"Fe": 1.44, "H": 0.4, "Cl": -0.55}, "charges_of_unlike_sites_e": {"Fe1": 1.3, "Fe2": 1.59, "Cl1": -0.61, "Cl2": -0.55, "Cl3": -0.62, "Cl4": -0.38, "Cl5": -0.5, "Cl6": -0.62}, "mean_basin_volumes_Å3": {"Fe": 12.6, "H": 3.4, "Cl": 31.4}}, "ground_state": {"method": "r²SCAN+U+rVV10", "program": "our DFT code", "energy_above_hull_meV_per_atom": 108, "magnetic_order": "ferrimagnetic", "kind_of_order_is_decided_in_this_method": false}, "notes_on_the_results": {"notes": ["The remaining notes are on the crystal's structure and ground state.", "The crystal's relaxation moved far from the starting structure.", "The crystal's relaxation began in space group C2/c with 18 atoms in the primitive cell, and didn't keep that symmetry.", "The magnetic order is undecided, since the lowest states are too close to rank with confidence."]}, "run_times": {"this_property": ["Our DFT code, r²SCAN+U+rVV10 single point with Bader charges (18 atoms, 96 k-points, spin-polarised): 39 s on 16 vCPUs (AMD EPYC)."]}}